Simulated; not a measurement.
{"material": "Ta(110) on Ta₂O₅(111) (B-type pentoxide structure)", "family": "metal films on oxides and halides", "design": {"metal": "Ta(110)", "substrate": "Ta2O5(111)"}, "interface": "Ta(110) on Ta₂O₅(111) (B-type pentoxide structure)", "metal_structure": "bcc", "model": "A clean film on a clean face, at 0 K. It is strained to a common cell with at least six of its atoms to a layer, and never to a smaller one or a multiple of that, even where the two lattices match, so it usually meets the face at many different sites. The work of adhesion is the work to part them, or twice the metal's surface energy if that is less. The contact angle follows from it by the Young–Dupré equation.", "method": "r²SCAN+rVV10 with PAW at 450 eV, in the DFT code. The learned potential PET-MAD searched for the face's reconstruction and the film's placing, and DFT relaxed the lowest that it found, with the ceramic's lower half held and the film's outer layers rigid. There is no dipole correction. Each material's crystal and surface energy, and an insulator's band edges, were calculated once beforehand, and aren't among this design's timed runs.", "check_against_measurements": {"summary": "The work of adhesion was compared with published wetting, mostly read at second hand (Harding 1970, Ogino 1973, Li 1992, Gladkikh 2015, and others). Nearly all is of liquid drops, whose works were divided by 0.78, the median ratio of the liquids' measured tensions to the calculated surface energies. On 46 pairs, changes were 0.73 J/m² off, against 0.84 for predicting none, but changes of substrate alone were no better than predicting none, and Fe, Co and Ni on silica came out about 1 J/m² too low. So the least change is supported only for a change of metal. A single contact angle, fitted to all pairs, does better, at 0.60. Pairs that reacted in the laboratory were left out, though some are allowed here, such as Ti on MgO. The angle was not scored, and the height and the barrier are unchecked. Three pairs that were found later, on Y₂O₃ and BaTiO₃, were missed by 0.4 to 0.6 J/m², and leave those figures nearly as they are. Only 16 of the listed crystals were compared, so the rest are unchecked, as are films of Sb, Bi and compounds.", "properties": {"work of adhesion": {"bar": "missed, with an error in a change of 0.73 J/m² where at most 0.45 was allowed, and 73% of signs right where 80% were needed", "least_change_taken_as_resolved": "0.8 J/m²"}}, "failed": {"a work of adhesion's change between two substrates": "an error in a change of 0.68 J/m², against a bar of 0.45 and 0.60 for predicting no change"}}, "warnings": ["A barrier below about 1 eV may be no barrier at all, since r²SCAN's Fermi level stops near its own conduction edge, which lies up to 0.8 eV below HSE06's.", "There is no Hubbard U, and no spin unless the metal is a magnet, so electrons that pass to the oxide's cations are poorly described."], "work_of_adhesion_J_per_m2": 2.34, "work_to_part_J_per_m2": 2.34, "work_to_part_before_sides_relax_J_per_m2": 4.94, "work_to_part_by_PET_MAD_J_per_m2": 1.87, "given_back_as_sides_relax_J_per_m2": {"film": 0.3, "ceramic": 2.3}, "contact_angle_degrees": 101, "metal_surface_energy_J_per_m2": 2.86, "ceramic_surface_energy_mean_of_both_faces_J_per_m2": 1.17, "first_layer_above_highest_ceramic_atom_angstrom": 1.31, "first_layer_to_nearest_ceramic_atom": {"Ta–O": {"least_angstrom": 2.1, "mean_angstrom": 2.2, "film_atoms": 13, "film_atoms_near_the_least": 13, "near_means_within_angstrom": 0.35}, "Ta–Ta": {"least_angstrom": 2.61, "mean_angstrom": 3.07, "film_atoms": 13, "film_atoms_near_the_least": 6, "near_means_within_angstrom": 0.35}}, "in_the_top_angstrom_of_a_cell_of_the_bare_face": "5 O and 2 Ta", "area_angstrom2": 100.1, "film_principal_strains": [0.0344, -0.0302], "angle_as_laid_between_film_shortest_in_plane_bond_and_face_shortest_repeat_degrees": 37.4, "k_mesh": [4, 2, 1], "electron_barrier_with_HSE06_edges_eV": 0.48, "ceramic_HSE06_gap_on_its_mesh_eV": 4.79, "barrier_range_over_the_middle_atoms_eV": 1.08, "barrier_definition": "The bulk's HSE06 conduction edge, lined up on the electrostatic potential at the slab's middle atoms, less the slab's r²SCAN+rVV10 Fermi level. The range is the span of those atoms' line-ups. That span is between single sites of a thin, relaxed slab, and isn't the mean's error. In 173 test designs the innermost atoms alone moved the mean by at most about 0.25 eV.", "bulk_HSE06_and_r2SCAN_edges_seconds_on_16_CPUs": 100, "crystals": ["Ta₂O₅ is indexed in C2/c, with a = 12.782 Å, b = 4.846 Å, c = 5.512 Å, β = 104.2°, as DFT relaxed it. It started from the Crystallography Open Database's entry 1528678, of Nb2O5, which PET-MAD relaxed first."], "structure_relaxed_by_PET_MAD": {"cell_angstrom": [[-0.453, 7.325, 0.0], [-13.669, 0.0, 0.0], [0.0, 0.0, 28.924]], "elements": ["O", "O", "O", "O", "O", "O", "Ta", "Ta", "O", "O", "Ta", "Ta", "O", "O", "O", "O", "Ta", "Ta", "O", "O", "Ta", "Ta", "O", "O", "O", "O", "O", "O", "O", "O", "O", "O", "O", "O", "Ta", "Ta", "O", "O", "Ta", "Ta", "O", "O", "O", "O", "Ta", "Ta", "O", "O", "Ta", "Ta", "O", "O", "O", "O", "O", "O", "O", "O", "O", "O", "O", "O", "Ta", "Ta", "O", "O", "Ta", "Ta", "O", "O", "O", "O", "Ta", "Ta", "O", "O", "Ta", "Ta", "O", "O", "O", "O", "O", "O", "Ta", "Ta", "Ta", "Ta", "Ta", "Ta", "Ta", "Ta", "Ta", "Ta", "Ta", "Ta", "Ta", "Ta", "Ta", "Ta", "Ta", "Ta", "Ta", "Ta", "Ta", "Ta", "Ta", "Ta", "Ta", "Ta", "Ta", "Ta", "Ta", "Ta", "Ta", "Ta", "Ta", "Ta", "Ta", "Ta", "Ta", "Ta", "Ta", "Ta", "Ta", "Ta", "Ta", "Ta", "Ta", "Ta", "Ta", "Ta", "Ta", "Ta", "Ta", "Ta"], "positions_angstrom": [[-4.192, 1.044, 5.5], [-11.027, 1.044, 5.5], [-13.609, 6.979, 5.936], [-6.774, 6.979, 5.936], [-6.248, 2.85, 6.247], [-13.083, 2.85, 6.247], [-4.344, 2.67, 6.421], [-11.179, 2.67, 6.421], [-2.36, 2.781, 6.409], [-9.194, 2.781, 6.409], [-4.764, 6.576, 6.381], [-11.599, 6.576, 6.381], [-4.421, 4.797, 5.952], [-11.256, 4.797, 5.952], [-1.029, 4.953, 7.202], [-7.863, 4.953, 7.202], [-0.874, 3.128, 7.468], [-7.709, 3.128, 7.468], [-2.901, 6.97, 7.013], [-9.735, 6.97, 7.013], [-1.045, 6.835, 7.433], [-7.88, 6.835, 7.433], [-5.647, 6.394, 7.989], [-12.482, 6.394, 7.989], [-4.453, 2.05, 8.139], [-11.288, 2.05, 8.139], [-0.198, 1.28, 8.318], [-7.032, 1.28, 8.318], [-6.246, 3.772, 9.036], [-13.081, 3.772, 9.036], [-1.99, 3.111, 9.109], [-8.824, 3.111, 9.109], [-1.056, 6.126, 9.492], [-7.891, 6.126, 9.492], [-5.827, 5.528, 9.813], [-12.662, 5.528, 9.813], [-3.92, 5.445, 9.83], [-10.754, 5.445, 9.83], [-5.615, 1.891, 9.84], [-12.45, 1.891, 9.84], [-5.28, 0.135, 10.263], [-12.114, 0.135, 10.263], [-2.404, 0.711, 10.404], [-9.238, 0.711, 10.404], [-2.542, 6.233, 10.848], [-9.363, 6.256, 10.784], [-4.214, 2.692, 10.905], [-11.105, 2.708, 10.91], [-2.313, 2.591, 10.807], [-9.18, 2.607, 10.815], [-0.22, 2.063, 11.254], [-7.116, 2.109, 11.18], [-6.157, 5.026, 11.614], [-12.881, 4.976, 11.623], [-1.792, 4.363, 11.617], [-8.734, 4.423, 11.66], [-1.02, 6.738, 12.45], [-8.043, 6.882, 12.401], [-3.553, 6.321, 12.491], [-10.505, 6.35, 12.342], [-2.141, 1.933, 12.916], [-9.235, 1.999, 12.809], [-0.197, 1.143, 13.063], [-7.307, 1.362, 13.099], [-5.419, 1.16, 13.131], [-11.991, 0.732, 13.304], [-0.372, 4.68, 13.104], [-7.399, 5.007, 13.093], [-7.211, 3.251, 13.773], [0.68, 3.082, 13.731], [-4.444, 3.59, 14.082], [-10.628, 4.331, 14.013], [-3.821, 1.786, 13.909], [-10.913, 2.42, 13.924], [-5.977, 5.763, 14.193], [-13.063, 5.749, 14.419], [-3.97, 5.451, 14.194], [-11.241, 6.348, 14.045], [-1.984, 4.783, 14.201], [-8.421, 5.436, 14.846], [-0.687, 1.223, 14.988], [-7.271, 0.857, 15.036], [-3.989, 7.469, 14.996], [-10.361, 7.962, 14.727], [-3.742, 6.241, 16.768], [-4.557, 3.38, 16.341], [-5.528, 0.684, 16.394], [-6.763, 5.238, 16.187], [-7.65, 2.504, 16.351], [-8.617, -0.353, 16.268], [-9.967, 4.202, 16.048], [-10.878, 1.299, 16.498], [-12.3, 5.594, 16.567], [-13.122, 2.741, 16.173], [-13.907, -0.019, 16.612], [-15.382, 4.551, 16.23], [-2.42, 1.689, 16.438], [-1.757, -0.496, 18.859], [-3.12, 3.978, 18.749], [-4.014, 1.21, 18.744], [-5.395, 5.681, 18.782], [-6.213, 2.914, 18.691], [-7.087, 0.123, 18.66], [-8.409, 4.634, 18.628], [-9.246, 1.837, 18.652], [-10.585, 6.302, 18.692], [-11.475, 3.466, 18.636], [-12.361, 0.605, 18.788], [-13.718, 5.074, 18.749], [-14.553, 2.297, 18.709], [-3.783, 6.276, 21.094], [-4.661, 3.458, 21.094], [-5.538, 0.641, 21.094], [-6.868, 5.148, 21.094], [-7.745, 2.331, 21.094], [-8.623, -0.486, 21.094], [-9.953, 4.021, 21.094], [-10.83, 1.204, 21.094], [-12.16, 5.712, 21.094], [-13.038, 2.894, 21.094], [-13.915, 0.077, 21.094], [-15.245, 4.585, 21.094], [-2.453, 1.768, 21.094], [-1.788, -0.486, 23.424], [-3.118, 4.021, 23.424], [-3.996, 1.204, 23.424], [-5.326, 5.712, 23.424], [-6.203, 2.894, 23.424], [-7.08, 0.077, 23.424], [-8.41, 4.585, 23.424], [-9.288, 1.768, 23.424], [-10.618, 6.276, 23.424], [-11.495, 3.458, 23.424], [-12.373, 0.641, 23.424], [-13.703, 5.148, 23.424], [-14.58, 2.331, 23.424]]}, "structure_relaxed_by_DFT": {"cell_angstrom": [[-0.453, 7.325, 0.0], [-13.669, 0.0, 0.0], [0.0, 0.0, 28.924]], "elements": ["O", "O", "O", "O", "O", "O", "Ta", "Ta", "O", "O", "Ta", "Ta", "O", "O", "O", "O", "Ta", "Ta", "O", "O", "Ta", "Ta", "O", "O", "O", "O", "O", "O", "O", "O", "O", "O", "O", "O", "Ta", "Ta", "O", "O", "Ta", "Ta", "O", "O", "O", "O", "Ta", "Ta", "O", "O", "Ta", "Ta", "O", "O", "O", "O", "O", "O", "O", "O", "O", "O", "O", "O", "Ta", "Ta", "O", "O", "Ta", "Ta", "O", "O", "O", "O", "Ta", "Ta", "O", "O", "Ta", "Ta", "O", "O", "O", "O", "O", "O", "Ta", "Ta", "Ta", "Ta", "Ta", "Ta", "Ta", "Ta", "Ta", "Ta", "Ta", "Ta", "Ta", "Ta", "Ta", "Ta", "Ta", "Ta", "Ta", "Ta", "Ta", "Ta", "Ta", "Ta", "Ta", "Ta", "Ta", "Ta", "Ta", "Ta", "Ta", "Ta", "Ta", "Ta", "Ta", "Ta", "Ta", "Ta", "Ta", "Ta", "Ta", "Ta", "Ta", "Ta", "Ta", "Ta", "Ta", "Ta", "Ta", "Ta", "Ta", "Ta"], "positions_angstrom": [[-4.192, 1.044, 5.5], [-11.027, 1.044, 5.5], [-13.609, 6.979, 5.936], [-6.774, 6.979, 5.936], [-6.248, 2.85, 6.247], [-13.083, 2.85, 6.247], [-4.344, 2.67, 6.421], [-11.179, 2.67, 6.421], [-2.36, 2.781, 6.409], [-9.194, 2.781, 6.409], [-4.764, 6.576, 6.381], [-11.599, 6.576, 6.381], [-4.421, 4.797, 5.952], [-11.256, 4.797, 5.952], [-1.029, 4.953, 7.202], [-7.863, 4.953, 7.202], [-0.874, 3.128, 7.468], [-7.709, 3.128, 7.468], [-2.901, 6.97, 7.013], [-9.735, 6.97, 7.013], [-1.045, 6.835, 7.433], [-7.88, 6.835, 7.433], [-5.647, 6.394, 7.989], [-12.482, 6.394, 7.989], [-4.453, 2.05, 8.139], [-11.288, 2.05, 8.139], [-0.198, 1.28, 8.318], [-7.032, 1.28, 8.318], [-6.246, 3.772, 9.036], [-13.081, 3.772, 9.036], [-1.99, 3.111, 9.109], [-8.824, 3.111, 9.109], [-1.056, 6.126, 9.492], [-7.891, 6.126, 9.492], [-5.827, 5.528, 9.813], [-12.662, 5.528, 9.813], [-3.92, 5.445, 9.83], [-10.754, 5.445, 9.83], [-5.615, 1.891, 9.84], [-12.45, 1.891, 9.84], [-5.28, 0.135, 10.263], [-12.114, 0.135, 10.263], [-2.404, 0.711, 10.404], [-9.238, 0.711, 10.404], [-2.548, 6.228, 10.877], [-9.37, 6.255, 10.815], [-4.228, 2.697, 10.905], [-11.103, 2.706, 10.912], [-2.324, 2.586, 10.813], [-9.169, 2.604, 10.824], [-0.22, 2.08, 11.205], [-7.108, 2.114, 11.15], [-6.151, 5.04, 11.598], [-12.899, 4.98, 11.599], [-1.818, 4.362, 11.583], [-8.729, 4.406, 11.65], [-1.044, 6.734, 12.402], [-8.048, 6.871, 12.389], [-3.58, 6.351, 12.46], [-10.531, 6.318, 12.32], [-2.132, 1.994, 12.878], [-9.213, 1.975, 12.781], [-0.204, 1.138, 13.015], [-7.273, 1.367, 13.124], [-5.405, 1.108, 13.067], [-12.002, 0.734, 13.252], [-0.41, 4.651, 13.118], [-7.412, 5.032, 13.106], [-7.204, 3.249, 13.786], [0.669, 3.049, 13.685], [-4.476, 3.626, 14.009], [-10.707, 4.325, 14.037], [-3.846, 1.844, 13.875], [-10.896, 2.4, 13.861], [-5.997, 5.773, 14.199], [-13.139, 5.764, 14.404], [-3.974, 5.484, 14.198], [-11.298, 6.344, 14.022], [-2.031, 4.794, 14.139], [-8.457, 5.419, 14.81], [-0.731, 1.183, 14.9], [-7.27, 0.814, 15.006], [-4.019, 7.514, 14.99], [-10.318, 7.882, 14.693], [-3.737, 6.217, 16.697], [-4.54, 3.362, 16.299], [-5.512, 0.693, 16.35], [-6.773, 5.215, 16.183], [-7.674, 2.542, 16.252], [-8.592, -0.348, 16.232], [-9.97, 4.174, 16.032], [-10.895, 1.303, 16.4], [-12.235, 5.614, 16.543], [-13.154, 2.742, 16.097], [-13.849, -0.081, 16.478], [-15.395, 4.502, 16.197], [-2.378, 1.632, 16.359], [-1.734, -0.507, 18.752], [-3.11, 3.956, 18.704], [-4.007, 1.208, 18.688], [-5.388, 5.69, 18.725], [-6.212, 2.924, 18.63], [-7.083, 0.131, 18.614], [-8.394, 4.634, 18.568], [-9.259, 1.846, 18.599], [-10.567, 6.309, 18.647], [-11.495, 3.452, 18.567], [-12.359, 0.613, 18.708], [-13.719, 5.07, 18.668], [-14.541, 2.298, 18.641], [-3.774, 6.271, 20.979], [-4.651, 3.454, 20.979], [-5.528, 0.636, 20.979], [-6.859, 5.144, 20.979], [-7.736, 2.327, 20.979], [-8.613, -0.491, 20.979], [-9.943, 4.017, 20.979], [-10.821, 1.2, 20.979], [-12.151, 5.708, 20.979], [-13.028, 2.89, 20.979], [-13.906, 0.073, 20.979], [-15.236, 4.581, 20.979], [-2.444, 1.763, 20.979], [-1.779, -0.491, 23.309], [-3.109, 4.017, 23.309], [-3.986, 1.2, 23.309], [-5.316, 5.708, 23.309], [-6.194, 2.89, 23.309], [-7.071, 0.073, 23.309], [-8.401, 4.581, 23.309], [-9.278, 1.763, 23.309], [-10.608, 6.271, 23.309], [-11.486, 3.454, 23.309], [-12.363, 0.636, 23.309], [-13.693, 5.144, 23.309], [-14.571, 2.327, 23.309]]}, "notes_on_the_results": {"warnings": ["Relaxed from where they part, the two sides would give 2.42 J/m². The work to part is less, since a side lies lower when it's relaxed as it was first made."]}, "run_times": ["search of a film's placings with PET-MAD (136 atoms): 257 s on 16 vCPUs (AMD EPYC).", "r²SCAN+rVV10 relaxation of a slab, 6 runs (52 to 136 atoms): 58 to 797 s each on 16 vCPUs (AMD EPYC, Intel Xeon).", "r²SCAN+rVV10 levels of a slab (136 atoms): 157 s on 16 vCPUs (AMD EPYC)."]}